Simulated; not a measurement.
{"formula": "PaPt2Zn", "space_group": "R-3m", "property": "optical response and colour of a metal", "method": {"name": "r²SCAN", "program": "dft", "known_error": "In our tests on 21 metals, its reflectance near 633 nm missed the measured one by 4 percentage points in the median, but by 19 to 28 in copper, TiN and AuAl₂, and in an earlier test by 38 in VN."}, "notes": ["The spectrum is that of independent particles, without local fields or spin–orbit coupling. The free electrons' damping isn't calculated, but taken as 0.1 eV. The transitions between bands are smeared by 0.1 eV, and their lifetimes, which would smooth peaks and dips, are left out.", "A reflectance is a flat surface's at normal incidence, and the colour is that of its mirror reflection in daylight. They and ε are means over polarisations. The film is free-standing and has that mean ε, and the sunlight is AM1.5G. The sphere is far smaller than the wavelength, and a value for a range is a mean over photon energy.", "Correlation, which makes the electrons of a narrow f band heavier, is left out, so the real plasma energies are probably lower. r²SCAN misplaces the f levels of Pa, so the transitions from or to them are unreliable.", "The lowest plasmon is taken as the first energy at which ε₁ rises through zero with an ε₂ under 2, or under 5 if that zero is sharp. The strongest peak of energy loss can lie far higher. Over 8 eV ε₁ often grazes zero, so the plasmon can be many eV wide, and another zero could have counted. Its energy hasn't been tested against measurement.", "The remaining notes are on the crystal's structure and ground state.", "Few compounds of Pa have been made, so a missing competing phase is likelier than usual.", "DFT can miss strong correlation in the 5f bands of protactinium, so the real states at the Fermi level may be quite different."], "values": {"unscreened_plasma_energy_of_free_electrons_eV": 4.12, "least_unscreened_plasma_energy_over_polarisations_eV": 3.32, "polarisation_of_plasmon_and_onset": "across c", "lowest_plasmon_eV": 14.49, "interband_onset_eV": null, "reflectance_percent": {"450 nm": 52, "550 nm": 53, "633 nm": 55, "650 nm": 56}, "permittivity_at_633_nm": {"ε1": 1.6, "ε2": 23}, "interband_ε2": {"0.5 eV": 58, "0.75 eV": 45, "1 eV": 29, "1.25 eV": 23, "1.5 eV": 25, "2 eV": 22, "3 eV": 16, "5 eV": 8.5}, "colour_CIELAB": {"L*": 78, "a*": 0, "b*": 1, "C*": 1}, "sunlight_absorbed_by_an_opaque_piece_percent": 43, "daylight_through_a_10_nm_film_percent": 20, "width_of_hyperbolic_range_eV": 0.0, "absorption_of_a_small_sphere_in_water_um2_per_um3": {"400 to 700 nm": 13, "700 to 1350 nm": 4.8}, "mean_interband_ε2_from_800_to_2500_nm": 34}, "structure": {"cell": {"a": 4.328, "c": 13.856}, "sites": [["Pa", "3a", 0, 0, 0], ["Pt", "6c", 0, 0, 0.2238], ["Zn", "3b", 0, 0, 0.5]], "relaxed_in": "r²SCAN", "starting_structure": "a calculated one from the Open Quantum Materials Database"}, "ground_state": {"method": "r²SCAN", "program": "dft", "energy_above_hull_meV_per_atom": 0, "magnetic_order": "none"}, "notes_on_the_results": {"notes": ["The free electrons' plasma energy is 4.12 eV (4.5 across c and 3.3 along c). The plasmon is given for light polarised across c, where the crystal conducts best. That polarisation's ε₁ first rises through zero at 1.26 eV, but with an ε₂ of 22 that is too damped to count as a plasmon. The lowest zero that is sharp, or has little loss, is the plasmon at 14.49 eV.", "For light polarised across c, the ε₂ of the transitions between bands is already over 1 at 0.3 eV, the lowest energy that is looked at, so no onset is given. A clear window, in which it stays under 1 just above the plasmon, is looked for only where the plasmon lies under 5 eV.", "At 633 nm, depending on the polarisation, it reflects 56% across c and 54% along c, a contrast of 2 points.", "The absorption of a small sphere of it in water has no strong, clear peak between 0.5 and 5 eV, but rises to 63 μm² per μm³ by 5 eV. The sphere's plasmon needs ε₁ near −3.5 and a small ε₂.", "From 2.55 eV to 3.31 eV, ε₁ is negative for one polarisation and positive for another, and that is the widest of several such stretches. But to count as hyperbolic it has to be larger in size than ε₂ in both, and no such range is 0.05 eV wide. Within that stretch it comes nearest at 2.72 eV, where ε is −2.7 + 19i across c and 2.5 + 15i along c."]}, "run_times": {"this_property": ["r²SCAN single point with independent-particle optics (4 atoms, 800 k-points, 77 bands, k·p interpolation between the k-points): 1.9 min on 4 vCPUs (Intel Xeon)."]}}